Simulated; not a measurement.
{"material": "HfO2 with Al on 12.5% of the cation sites and Ta on 12.5% of the cation sites, stress-free", "series": ["Fluorite oxides with 4 Al on cation sites and 4 Ta on cation sites, in a cell of 32 formula units, stress-free: the host changes", "HfO2 with n Al on cation sites and n Ta on cation sites, in a cell of 32 formula units, stress-free: the number n changes", "HfO2 with 4 X on cation sites and 4 Ta on cation sites, in a cell of 32 formula units, stress-free: the element X changes"], "method": "Plane-wave PAW DFT in our DFT code, with static nuclei, in a neutral periodic cell of 32 formula units, Hf24Al4Ta4O64. Structures were searched with the learned potential PET-MAD, which also proposed the steps, and relaxed on r²SCAN+rVV10's forces at the k-point (¼, ¼, ¼). Values in r²SCAN, PBEsol and LDA are each relaxed again in that functional, on its own lattice, and HSE06's are single points on the r²SCAN+rVV10 structures. Energies, gaps and charges are taken on four k-points that include Γ, after a search for lower electronic states, which also tries spin in the main method, and in the others if the gap is narrow. A gap is between the last filled and the first empty level there, a defect's included. The smooth cutoff is centred at 570 eV, or 510 eV in HSE06. The cell's edges are free and its angles held. The polar phase's long axis is a, its polar and spacer layers alternate along b, and its polar axis is c. Space groups are those of the pure oxides. The starting state was tested for a plateau by relaxing its atoms further, towards 0.001 eV/Å, and then its cell if they moved, and any fall of over 0.5 meV per formula unit was kept. The reversed states and any minimum on a route weren't tested so. The cations are in one fixed quasi-random arrangement. Coordinations are Hoppe's effective ones, with their weighted bond lengths. The dopants' and vacancies' sites aren't searched again in the reversed state, so it can differ in energy. Uniform reversal is a climbing elastic band on which the rows of anions along c are held in step, as is the ions' net shift along a and b. The atoms are otherwise free. A barrier is its top over the starting state. That top wasn't tested for a second unstable direction, so a lower way may lie beside it. The polarisation is half the charge that a reversal moves along c, by Berry phases. Those phases, and the images' and the reversed state's energies, are at (¼, ¼, ¼). The steepest slope is the field along c at which the band's own path would run downhill throughout. Nothing is relaxed in a field, so it only estimates the intrinsic coercive field. Real films switch by nuclei and moving walls, at lower fields. The free path holds no atoms, and its barrier depends on the cell's size. It was searched with PET-MAD, on which its way between the saddles rests. The other methods have only the saddle that is highest in the main one.", "known_errors": ["The checks against measurements give mean differences, for r²SCAN+rVV10 unless another method is named. Our marks were set beforehand. A value's is in brackets, and changes between compositions or stresses have to be within 50% of their size, with 80% going the right way.", "The polarisation by the tetragonal route, against spontaneous ones inferred from Y-doped HfO2 films: 12% off on 3 values (mark 20%). This met our marks.", "That polarisation, against √3 times the remanent one of (111) HfO2 films with Ce, Y or Zr: 2.1 times as large on 5 values (mark 20%); the changes are 46% off; 2 of 2 go the right way. This missed our marks. A remanent value counts only the part of a film that is polar and switches.", "The steepest slope of a uniform reversal's energy against its polarisation, on the route where it's least, against the coercive fields along c of (111) HfO2 films with Ce, Y or Zr: 7.7 times as large on 5 values (mark 50%). This missed our marks. Films switch by nuclei and moving walls.", "Barriers have no measured values. Other dopants weren't checked, nor the effects of vacancies or strain.", "VASP's r²SCAN+rVV10 differs by 4% on 22 barriers (of 74 meV per formula unit on average).", "In undoped crystals, on 24 barriers (of 106 meV per formula unit on average), the differences from the RPA are 5% for r²SCAN+rVV10, 7% for r²SCAN, 5% for PBEsol, 9% for LDA and 12% for HSE06.", "The free path is searched twice, the second time harder, and the lower sound one is kept. ", "Our DFT code warns that the Berry phases' mesh is coarse, but 2×2×4 k-points changed 15 polarisations by 0.3% at most.", "Another quasi-random arrangement of the dopants changed 48 uniform barriers by 11% on average, and 37 meV per formula unit at most."], "doubts": ["Some of these results are doubtful; see the notes after them."], "starting_state": {"r²SCAN+rVV10": {"a_b_c_A": [5.274, 4.938, 5.009], "volume_per_cation_site_A3": 32.62, "by_element": {"Al": {"coordination": 5.4, "bond_A": 1.931, "bader_charge_e": 2.6}, "Hf": {"coordination": 6.4, "bond_A": 2.11, "bader_charge_e": 2.73}, "Ta": {"coordination": 6.1, "bond_A": 2.016, "bader_charge_e": 3.03}, "O": {"coordination": 3.1, "bond_A": 2.073, "bader_charge_e": -1.38}}, "mean_anion_shifts_from_fluorite_A": {"tetragonal_along_a": 0.411, "polar_along_c": 0.212, "antipolar_along_c": 0.281}}, "gap_eV": {"r²SCAN+rVV10": 4.15, "HSE06": 5.31}}, "uniform_reversal": {"by the tetragonal structure": {"motion": "The threefold oxygens go back through their fluorite sites, and the same layers end polar.", "barrier_meV_per_formula_unit": {"r²SCAN+rVV10": 36.3, "HSE06": 32.8}, "polarisation_uC_per_cm2": {"r²SCAN+rVV10": 34.3, "PBEsol": 37.1, "LDA": 48.4}, "steepest_slope_as_a_field_there_and_back_MV_per_cm": {"PBEsol": [11.6, 32.0], "LDA": [12.8, 24.4]}, "reversed_state's_energy_meV_per_formula_unit": {"r²SCAN+rVV10": -11.7, "PBEsol": -8.9, "LDA": -8.7}, "no_field": "In r²SCAN+rVV10 the band takes another way, or is too irregular for one.", "r²SCAN+rVV10": {"tetragonal_minimum": "none, so the band may pass by other structures", "anions'_mean_travel_against_the_cations_A": 0.361, "effective_charge_of_an_anion_over_that_travel_e": -1.93, "images": {"charge_switched_uC_per_cm2": [0.0, 7.7, 13.4, 19.6, 26.4, 36.6, 39.8, 38.9, 37.7, 41.9, 46.2, 51.7, 55.4, 53.2, 52.7, 59.9, 68.5], "energy_meV_per_formula_unit": [0.0, 7.7, 23.0, 33.3, 36.3, 33.0, 28.7, 16.3, 1.1, 7.8, 11.5, 2.9, -6.2, -9.7, -9.2, -10.0, -11.7], "largest_force_left_eV_per_A": 0.05}}, "top": {"r²SCAN+rVV10": {"a_b_c_A": [5.268, 4.993, 4.995], "volume_per_cation_site_A3": 32.85, "by_element": {"Al": {"coordination": 4.5, "bond_A": 1.868, "bader_charge_e": 2.59}, "Hf": {"coordination": 6.0, "bond_A": 2.098, "bader_charge_e": 2.73}, "Ta": {"coordination": 5.6, "bond_A": 1.994, "bader_charge_e": 3.03}, "O": {"coordination": 2.8, "bond_A": 2.052, "bader_charge_e": -1.38}}, "mean_anion_shifts_from_fluorite_A": {"tetragonal_along_a": 0.394, "polar_along_c": 0.073, "antipolar_along_c": 0.144}}, "gap_eV": {"r²SCAN+rVV10": 4.34, "HSE06": 5.51}}}, "with the layers changing roles": {"motion": "The spacer layers turn polar as the polar ones turn into spacers. Halfway is the Pbcn structure, or the tetragonal one where the antipolar shift vanishes.", "barrier_meV_per_formula_unit": {"r²SCAN+rVV10": 16.1, "PBEsol": 19.7}, "HSE06_along_the_band": {"about": "The r²SCAN+rVV10 top is image 10, where the start is 0. HSE06 was run on each inner image whose r²SCAN+rVV10 energy over the start is positive and exceeds 80% of HSE06's at that top, and its highest counts as its top. Its own path wasn't relaxed.", "energy_by_image_meV_per_formula_unit": {"1": -2.9, "2": -6.0, "3": -16.4, "4": -32.0, "8": -32.2, "9": -15.2, "10": -4.0, "11": 1.0, "the band's end": 4.8}}, "polarisation_uC_per_cm2": {"r²SCAN+rVV10": 36.7, "PBEsol": 38.2, "LDA": 47.5}, "steepest_slope_as_a_field_there_and_back_MV_per_cm": {"r²SCAN+rVV10": [10.3, 7.8], "PBEsol": [10.3, 8.3], "LDA": [9.2, 9.3]}, "reversed_state's_energy_meV_per_formula_unit": {"r²SCAN+rVV10": 6.3, "PBEsol": 7.8, "LDA": 10.4}, "antipolar_shift_near_halfway_A": {"r²SCAN+rVV10": 0.38, "PBEsol": 0.39, "LDA": 0.37}, "r²SCAN+rVV10": {"note": "A structure on the way lies below both polar states, so they're only metastable against it.", "anions'_mean_travel_against_the_cations_A": 0.393, "effective_charge_of_an_anion_over_that_travel_e": -1.9, "images": {"charge_switched_uC_per_cm2": [0.0, 8.5, 16.8, 24.4, 30.8, 35.4, 38.1, 40.7, 44.8, 50.3, 56.1, 65.1, 73.5], "energy_meV_per_formula_unit": [0.0, 4.7, 10.4, 9.5, 2.6, -4.8, -7.2, -4.7, 3.6, 13.2, 16.3, 11.0, 6.3], "largest_force_left_eV_per_A": 0.04}}, "top": {"r²SCAN+rVV10": {"a_b_c_A": [5.441, 4.92, 5.034], "volume_per_cation_site_A3": 33.69, "by_element": {"Al": {"coordination": 5.5, "bond_A": 1.935, "bader_charge_e": 2.6}, "Hf": {"coordination": 5.8, "bond_A": 2.082, "bader_charge_e": 2.73}, "Ta": {"coordination": 5.6, "bond_A": 1.984, "bader_charge_e": 3.04}, "O": {"coordination": 2.8, "bond_A": 2.047, "bader_charge_e": -1.38}}, "mean_anion_shifts_from_fluorite_A": {"tetragonal_along_a": 0.492, "polar_along_c": -0.094, "antipolar_along_c": 0.316}}, "gap_eV": {"r²SCAN+rVV10": 4.27, "HSE06": 5.43}}}, "across the cation planes": {"motion": "The threefold oxygens go on through a plane of cations, by the Pbcm structure. That moves charge the opposite way to the other two routes.", "barrier_meV_per_formula_unit": {"r²SCAN+rVV10": 161.0, "PBEsol": 154.2, "LDA": 141.9, "HSE06": 196.7}, "polarisation_uC_per_cm2": {"r²SCAN+rVV10": 83.1, "PBEsol": 81.0, "LDA": 77.4}, "steepest_slope_as_a_field_there_and_back_MV_per_cm": {"r²SCAN+rVV10": [16.0, 17.2], "PBEsol": [15.8, 16.4], "LDA": [16.1, 15.6]}, "reversed_state's_energy_meV_per_formula_unit": {"r²SCAN+rVV10": 2.3, "PBEsol": 2.3, "LDA": 2.3}, "r²SCAN+rVV10": {"anions'_mean_travel_against_the_cations_A": 0.835, "effective_charge_of_an_anion_over_that_travel_e": -2.03, "images": {"charge_switched_uC_per_cm2": [0.0, 9.6, 19.9, 36.5, 56.4, 78.1, 103.7, 125.2, 143.4, 156.4, 166.3], "energy_meV_per_formula_unit": [0.0, 12.2, 44.1, 95.5, 143.5, 161.0, 141.5, 104.0, 52.6, 10.1, 2.3], "largest_force_left_eV_per_A": 0.06}}, "top": {"r²SCAN+rVV10": {"a_b_c_A": [5.182, 4.882, 4.964], "volume_per_cation_site_A3": 31.4, "by_element": {"Al": {"coordination": 5.1, "bond_A": 1.936, "bader_charge_e": 2.6}, "Hf": {"coordination": 6.4, "bond_A": 2.117, "bader_charge_e": 2.72}, "Ta": {"coordination": 6.0, "bond_A": 2.016, "bader_charge_e": 3.01}, "O": {"coordination": 3.0, "bond_A": 2.068, "bader_charge_e": -1.37}}, "mean_anion_shifts_from_fluorite_A": {"tetragonal_along_a": 0.359, "polar_along_c": 0.595, "antipolar_along_c": 0.603}}, "gap_eV": {"r²SCAN+rVV10": 3.86, "HSE06": 5.01}}}}, "easiest_uniform_route": {"r²SCAN+rVV10": "with the layers changing roles", "LDA": "by the tetragonal structure"}, "lowest_free_path_found": {"search": "PET-MAD relaxed 14 paths, towards 3 reversed states. The one that was kept, by its r²SCAN+rVV10 top, began as the route by the tetragonal structure, taken as a moving front. It has 2 high summits in PET-MAD, of which r²SCAN+rVV10 refined 1.", "barrier_meV_per_formula_unit": {"r²SCAN+rVV10": 15.7, "PBEsol": 18.2, "LDA": 23.9, "HSE06": 11.5}, "PET-MAD": {"deepest_well_on_the_way_under_both_polar_states_meV_per_formula_unit": 21}, "r²SCAN+rVV10": {"barrier_eV_per_cell": 0.5, "barrier_over_the_lowest_uniform_one": 0.98, "rows_of_oxygen_at_the_top": {"under a fifth of the way": 1, "on their way": 7, "over four fifths of the way": 0}}, "top": {"r²SCAN+rVV10": {"a_b_c_A": [5.271, 4.982, 5.005], "volume_per_cation_site_A3": 32.86, "by_element": {"Al": {"coordination": 4.4, "bond_A": 1.857, "bader_charge_e": 2.59}, "Hf": {"coordination": 6.0, "bond_A": 2.098, "bader_charge_e": 2.73}, "Ta": {"coordination": 5.9, "bond_A": 2.007, "bader_charge_e": 3.04}, "O": {"coordination": 2.8, "bond_A": 2.048, "bader_charge_e": -1.38}}, "mean_anion_shifts_from_fluorite_A": {"tetragonal_along_a": 0.401, "polar_along_c": 0.049, "antipolar_along_c": 0.139}}, "gap_eV": {"r²SCAN+rVV10": 4.38, "HSE06": 5.57}}}, "changes": {"from": "HfO2, stress-free", "the barrier to uniform reversal by the tetragonal structure, in meV per formula unit": {"r²SCAN+rVV10": -49.3, "HSE06": -47.4, "methods_agree_on_the_sign": "yes among these, but the polar phase isn't kept in r²SCAN"}, "the barrier to uniform reversal with the layers changing roles, in meV per formula unit": {"methods_agree_on_the_sign": "yes among these, but the polar phase isn't kept in r²SCAN"}, "the barrier to uniform reversal across the cation planes, in meV per formula unit": {"r²SCAN+rVV10": -6.7, "PBEsol": -16.3, "LDA": -24.3, "HSE06": -3.4, "methods_agree_on_the_sign": "yes among these, but the polar phase isn't kept in r²SCAN"}, "the barrier on the lowest free path found, in meV per formula unit": {"r²SCAN+rVV10": -45.2, "PBEsol": -41.8, "LDA": -35.8, "methods_agree_on_the_sign": "yes among these, but the polar phase isn't kept in r²SCAN", "note": "The two paths lead to different reversed states, by different routes, which the methods can rank differently."}, "the polarisation that reverses by the tetragonal structure, in μC/cm²": {"r²SCAN+rVV10": -19.6, "PBEsol": -17.3, "LDA": -8.5, "methods_agree_on_the_sign": "yes among these, but the polar phase isn't kept in r²SCAN"}, "the polarisation that reverses across the cation planes, in μC/cm²": {"r²SCAN+rVV10": 14.9, "PBEsol": 13.3, "LDA": 10.0, "methods_agree_on_the_sign": "yes among these, but the polar phase isn't kept in r²SCAN"}}, "r²SCAN+rVV10_structure_at_the_top_with_the_layers_changing_roles": {"cell_A": [[10.883, 0.0, 0.0], [0.0, 9.839, 0.0], [0.0, 0.0, 10.068]], "fractional_positions": {"Al": "0.0317 0.0017 0.0110; 0.4695 0.2515 0.2805; 0.5437 0.4869 0.5085; 0.7866 0.7589 0.0164", "Hf": "0.0221 0.9950 0.5256; 0.9769 0.2374 0.2599; 0.9796 0.2519 0.7775; 0.0152 0.4964 0.0222; 0.0190 0.5002 0.5165; 0.9685 0.7657 0.2589; 0.9814 0.7655 0.7825; 0.2240 0.9984 0.2673; 0.2336 0.0005 0.7725; 0.2749 0.2572 0.0343; 0.2864 0.2553 0.5162; 0.2188 0.4884 0.7705; 0.2748 0.7532 0.0090; 0.2633 0.7575 0.5214; 0.5105 0.0008 0.0215; 0.5244 0.0027 0.5196; 0.4798 0.2623 0.7763; 0.5228 0.4967 0.0328; 0.4752 0.7543 0.2776; 0.7155 0.9927 0.2671; 0.7280 0.9859 0.7906; 0.7721 0.2475 0.0186; 0.7755 0.2457 0.5155; 0.7748 0.7575 0.5264", "Ta": "0.2198 0.5055 0.2688; 0.4751 0.7367 0.7529; 0.7203 0.5031 0.2650; 0.7253 0.4993 0.7680", "O": "0.1671 0.1123 0.1065; 0.0778 0.1095 0.3644; 0.1814 0.1040 0.6062; 0.0712 0.0955 0.8539; 0.0919 0.3779 0.1705; 0.1776 0.3923 0.4172; 0.0835 0.3756 0.6626; 0.1477 0.3615 0.9148; 0.1747 0.6091 0.1064; 0.0664 0.6055 0.3440; 0.1779 0.6008 0.6035; 0.0714 0.6052 0.8596; 0.0708 0.8951 0.1581; 0.1477 0.8662 0.4052; 0.1030 0.8640 0.6597; 0.1528 0.8720 0.9127; 0.4317 0.1614 0.1184; 0.3270 0.1510 0.3476; 0.4248 0.1376 0.6207; 0.3308 0.1380 0.8768; 0.3384 0.3921 0.1813; 0.4391 0.3628 0.4300; 0.3342 0.3650 0.6783; 0.4035 0.3851 0.9233; 0.4256 0.6497 0.1060; 0.3144 0.6444 0.3513; 0.4369 0.6355 0.5955; 0.3236 0.6439 0.8423; 0.3343 0.8866 0.1471; 0.3959 0.8848 0.4097; 0.3470 0.8701 0.6618; 0.4137 0.8671 0.8983; 0.6732 0.1036 0.1011; 0.5717 0.1216 0.3620; 0.6796 0.0970 0.6077; 0.5757 0.1041 0.8563; 0.5846 0.3743 0.1828; 0.6820 0.3973 0.4241; 0.5840 0.3878 0.6637; 0.6541 0.3773 0.9091; 0.6793 0.6109 0.1066; 0.5701 0.5989 0.3568; 0.6783 0.6037 0.6108; 0.5672 0.6062 0.8511; 0.5680 0.8910 0.1778; 0.6472 0.8650 0.4170; 0.5940 0.8621 0.6745; 0.6665 0.8677 0.9394; 0.9279 0.1389 0.0874; 0.8227 0.1422 0.3463; 0.9296 0.1508 0.6052; 0.8194 0.1528 0.8476; 0.8365 0.3828 0.1674; 0.9261 0.3597 0.4159; 0.8324 0.3855 0.6652; 0.8985 0.3866 0.9106; 0.9210 0.6529 0.0905; 0.8195 0.6342 0.3571; 0.9291 0.6521 0.6070; 0.8105 0.6492 0.8508; 0.8126 0.8533 0.1714; 0.9000 0.8814 0.4135; 0.8504 0.8854 0.6675; 0.9084 0.8859 0.9277"}}, "notes_on_the_results": {"doubts": ["In r²SCAN, the polar phase relaxed to a structure nearer to the Pbcn phase. It ended 0.10 Å rms from the pure Pbcn phase, with 0 atoms over 0.7 Å from its sites, and 0% of the way to the monoclinic phase.", "On the route with the layers changing roles none of HSE06's inner points lies above the end, so it's given no barrier.", "In PET-MAD the free path passes through a structure 21 meV per formula unit below both polar states. The barrier that is given counts from the start, and the climb out of that structure is larger."]}, "run_times": ["tighter r²SCAN+rVV10 relaxations of the phases in our DFT code, 14 runs (96 atoms): 50 to 482 s each on 8 vCPUs (AMD EPYC, Intel Xeon).", "one route's r²SCAN+rVV10 relaxations and elastic bands in our DFT code, with starts and steps from PET-MAD, 3 runs (96 atoms): 954 to 1,504 s each on 8 vCPUs (AMD EPYC).", "a search for paths with PET-MAD, and its r²SCAN+rVV10 saddles in our DFT code, 2 runs (96 atoms): 1,381 to 1,654 s each on 16 vCPUs (Intel Xeon).", "r²SCAN+rVV10 single points in our DFT code, with a search for lower electronic states and Bader charges (96 atoms): 1,341 s on 16 vCPUs (Intel Xeon).", "the phases, bands and saddle relaxed again in r²SCAN, in our DFT code, with steps from PET-MAD (96 atoms): 478 s on 8 vCPUs (AMD EPYC).", "tighter r²SCAN relaxations of the phases in our DFT code (96 atoms): 427 s on 8 vCPUs (Intel Xeon).", "r²SCAN single points in our DFT code, with a search for lower electronic states (96 atoms): 341 s on 16 vCPUs (Intel Xeon).", "the phases, bands and saddle relaxed again in PBEsol, in our DFT code, with steps from PET-MAD (96 atoms): 2,315 s on 8 vCPUs (Intel Xeon).", "tighter PBEsol relaxations of the phases in our DFT code (96 atoms): 239 s on 8 vCPUs (AMD EPYC).", "PBEsol single points in our DFT code, with a search for lower electronic states (96 atoms): 123 s on 16 vCPUs (AMD EPYC).", "the phases, bands and saddle relaxed again in LDA, in our DFT code, with steps from PET-MAD (96 atoms): 2,714 s on 8 vCPUs (Intel Xeon).", "tighter LDA relaxations of the phases in our DFT code (96 atoms): 174 s on 8 vCPUs (AMD EPYC).", "LDA single points in our DFT code, with a search for lower electronic states (96 atoms): 156 s on 16 vCPUs (AMD EPYC).", "HSE06 single points in our DFT code, with a search for lower electronic states (96 atoms): 5,039 s on 16 vCPUs (AMD EPYC 9755).", "r²SCAN+rVV10 single points in our DFT code, with a search for lower electronic states and Berry phases (96 atoms): 2,055 s on 16 vCPUs (Intel Xeon 6975P-C).", "PBEsol single points in our DFT code, with a search for lower electronic states and Berry phases (96 atoms): 411 s on 16 vCPUs (AMD EPYC).", "LDA single points in our DFT code, with a search for lower electronic states and Berry phases (96 atoms): 422 s on 16 vCPUs (Intel Xeon).", "r²SCAN+rVV10 single points in our DFT code, with a search for lower electronic states, 2 runs (96 atoms): 114 to 226 s each on 16 vCPUs (AMD EPYC).", "HSE06 single points in our DFT code, with a search for lower electronic states, 2 runs (96 atoms): 20 to 74 s each on one H100."]}